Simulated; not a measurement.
{"material": "amorphous Ge₃₃Se₅₇Te₁₀", "family": "infrared chalcogenide glasses", "design": {"base": "Se", "second": "Te", "second_percent": 10, "third": "Ge", "third_percent": 33, "fourth": null, "fourth_percent": 0}, "nominal_atomic_percent": {"Ge": 33.0, "Se": 57.0, "Te": 10.0}, "method": "One cell of this glass, which learned potentials quenched from the melt and DFT then relaxed. One cell's values scatter about the glass's. The melts were cooled under a load, which was chosen to bring six trial glasses near their measured densities. So fast a quench leaves more disorder than a real glass has, and the composition may really crystallise or unmix. VASP then calculated the cells in r²SCAN+rVV10 at one k-point, without spin. A cell counts as relaxed if no force is over 0.15 eV/Å. A learned potential proposes how the ions follow a strain or a field, and directions in which it slides are pinned. That can leave one cell's modulus a fifth too high. The moduli are Voigt's averages, an upper bound. Neighbours are counted within 0.4 Å of the sum of their covalent radii but not across four-membered rings, and their means are over the atoms. The mean bond length averages each kind of bond's median. The formation energy is from the elements' crystals and molecules, whose runs had their own cutoff and k-meshes, with no correction. The electrons' responses are plain r²SCAN's. The spectrum is of independent electrons on a finer mesh, with the empty bands raised by HSE06's shift. Tauc's line is fitted where α is 100,000 to 400,000 per cm. The index is at 1550 nm, from that spectrum alone. The index leaves out the defects' absorption, below the Tauc gap or under 0.25 eV in r²SCAN. A nearly gapless cell's index can be a fifth from the others'.", "check_against_measurements": {"summary": "Against measurements on chalcogenide films and glasses, this method's mean error, and its root-mean-square error in a change, were: density 3% low and 4% (32 cases, and 1 with no value); Young's modulus 14% low and 20% (32 cases); index 7% high and 11% (18 cases); dielectric constant κ 4% high and 24% (8 cases, and 2 with no value); Tauc gap 22% low and 29% (27 cases). Over amorphous materials of all sorts, they were 1% high and 2% for 50 bond lengths, and 1% high and 13% for 53 coordination numbers. Between like materials the Tauc gap did no better than predicting no change. There were too few cases to judge dielectric constant κ. No formation energy or thermal conductivity was compared.", "properties": {"density": {"bar": "met", "least_change_taken_as_resolved": "10%"}, "Young's modulus": {"bar": "missed, with an error in a change of 20%, against a bar of 13% and 44% for predicting no change", "least_change_taken_as_resolved": "22%"}, "refractive index": {"bar": "missed, with an error in a change of 11%, against a bar of 3.5% and 22% for predicting no change", "least_change_taken_as_resolved": "13%"}, "mean bond length": {"bar": "missed, with an error in a change of 2.7% among films, against a bar of 2% and 22% for predicting no change", "least_change_taken_as_resolved": "4%"}, "mean coordination number": {"bar": "missed, with an error in a change of 13% (15% among films), against a bar of 10% and 69% for predicting no change", "least_change_taken_as_resolved": "17%"}}, "failed": {"Tauc gap, between like materials": "an error in a change of 29%, against a bar of 9% and 24% for predicting no change"}}, "atoms_in_the_cell": {"Ge": 33, "Se": 57, "Te": 10}, "density_g_per_cm3": 4.309, "youngs_modulus_gpa": 17.424, "mean_coordination": 2.64, "mean_bond_length_angstrom": 2.417, "formation_energy_ev_per_atom": -0.169, "static_dielectric_constant": 9.312, "refractive_index": 2.615, "tauc_gap_ev": 1.38, "bulk_modulus_gpa": 12.009, "shear_modulus_gpa": 6.924, "electronic_dielectric_constant": 6.62, "hse06_gap_between_levels_at_gamma_ev": 1.562, "failures": [], "structure_from_the_learned_potential": {"cubic_cell_side_angstrom": 14.566, "positions_angstrom": {"Ge": [[3.493, 0.289, 14.454], [1.406, 4.937, 7.145], [9.731, 13.423, 0.799], [9.5, 2.341, 5.345], [11.134, 1.543, 13.459], [1.986, 0.775, 6.695], [0.99, 13.287, 4.06], [10.995, 6.906, 11.246], [4.872, 5.577, 13.271], [12.967, 13.156, 11.732], [13.054, 6.871, 2.744], [8.411, 8.5, 6.891], [9.534, 0.427, 7.02], [8.278, 10.647, 13.53], [6.393, 3.762, 5.709], [12.28, 13.413, 8.718], [13.357, 9.509, 11.368], [10.471, 11.36, 6.225], [0.12, 9.921, 2.755], [10.787, 1.78, 2.622], [6.215, 12.662, 1.018], [5.958, 0.985, 8.018], [3.032, 11.428, 1.52], [13.555, 5.763, 13.469], [4.92, 8.971, 6.923], [7.433, 7.384, 11.904], [7.391, 7.218, 14.389], [14.527, 6.985, 9.955], [0.048, 6.928, 4.696], [5.084, 12.327, 8.095], [4.164, 5.73, 4.961], [10.234, 7.973, 4.65], [1.747, 3.183, 12.916]], "Se": [[0.606, 9.216, 4.962], [13.035, 0.064, 13.562], [0.116, 7.659, 12.336], [0.904, 1.047, 3.531], [7.12, 13.514, 8.49], [3.054, 12.264, 3.722], [5.231, 10.623, 1.674], [13.788, 6.11, 6.724], [10.441, 11.657, 13.911], [14.332, 13.689, 9.865], [8.21, 5.171, 0.644], [2.983, 1.4, 4.63], [12.455, 5.807, 9.736], [11.179, 10.128, 4.293], [10.81, 6.201, 3.153], [1.82, 5.724, 9.538], [7.784, 9.696, 11.389], [6.658, 12.41, 13.287], [13.897, 12.156, 2.842], [7.881, 8.274, 4.588], [0.844, 13.271, 6.454], [5.172, 0.168, 1.571], [8.981, 0.669, 14.04], [6.571, 7.789, 8.174], [11.453, 14.084, 2.269], [11.826, 0.873, 7.659], [8.849, 10.63, 7.792], [1.854, 1.959, 0.405], [10.875, 12.879, 10.62], [4.276, 10.864, 9.78], [11.229, 6.093, 13.472], [5.335, 6.583, 11.141], [11.025, 9.28, 11.183], [3.739, 14.496, 8.296], [8.591, 4.343, 6.308], [2.397, 12.751, 14.218], [13.962, 11.249, 12.807], [14.058, 3.737, 12.269], [8.496, 1.971, 3.19], [1.808, 9.444, 1.168], [3.116, 9.335, 8.437], [8.897, 6.106, 10.516], [9.612, 13.339, 5.287], [12.77, 8.981, 1.719], [5.413, 11.164, 6.086], [5.079, 7.298, 0.312], [8.137, 12.631, 2.343], [6.07, 1.377, 5.686], [5.751, 4.612, 3.594], [4.679, 4.738, 7.07], [12.572, 11.558, 7.293], [2.531, 5.388, 13.297], [4.26, 8.103, 4.834], [11.762, 2.649, 4.586], [14.398, 9.256, 9.251], [10.472, 7.333, 6.944], [8.47, 9.074, 0.76]], "Te": [[4.834, 1.073, 12.352], [1.848, 5.111, 3.959], [2.643, 1.898, 10.849], [0.555, 2.446, 8.012], [6.524, 3.618, 13.903], [0.179, 5.62, 1.192], [11.9, 3.141, 0.765], [6.651, 2.822, 9.712], [8.767, 1.047, 10.379], [10.93, 2.56, 11.06]]}}, "structure_relaxed_by_dft": {"cubic_cell_side_angstrom": 14.659, "positions_angstrom": {"Ge": [[3.478, 0.37, 14.544], [1.549, 5.044, 7.309], [9.756, 13.547, 0.69], [9.386, 2.211, 5.246], [11.174, 1.608, 13.527], [2.253, 0.839, 6.78], [1.088, 13.368, 4.24], [11.065, 6.973, 11.393], [4.878, 5.644, 13.349], [12.962, 13.265, 11.766], [13.249, 6.937, 2.853], [8.462, 8.507, 6.962], [9.491, 0.161, 6.672], [8.284, 10.781, 13.545], [6.405, 3.886, 5.689], [12.225, 13.446, 8.776], [13.45, 9.583, 11.451], [10.645, 11.256, 6.329], [0.169, 10.025, 2.865], [10.817, 1.708, 2.571], [6.236, 12.816, 0.927], [6.073, 1.074, 7.949], [3.051, 11.617, 1.599], [13.64, 5.886, 13.691], [4.929, 8.958, 6.879], [7.445, 7.523, 11.989], [7.372, 7.34, 14.454], [14.585, 6.979, 10.072], [0.106, 6.999, 4.831], [5.214, 11.934, 8.842], [4.218, 5.855, 4.865], [10.367, 7.901, 4.767], [1.73, 3.237, 13.014]], "Se": [[0.785, 9.253, 5.024], [13.034, 0.078, 13.602], [0.102, 7.733, 12.447], [1.002, 0.977, 3.537], [7.668, 13.934, 8.024], [3.142, 12.317, 3.846], [5.243, 10.781, 1.593], [14.003, 6.222, 6.908], [10.459, 11.758, 13.93], [14.242, 13.977, 9.893], [8.239, 5.285, 0.536], [3.087, 1.387, 4.593], [12.49, 5.847, 9.868], [11.434, 10.007, 4.453], [11.015, 6.189, 3.23], [1.709, 5.581, 9.78], [7.809, 9.816, 11.41], [6.666, 12.546, 13.283], [14.004, 12.231, 3.121], [8.036, 8.301, 4.621], [0.999, 13.457, 6.623], [5.214, 0.227, 1.514], [9.008, 0.752, 14.087], [6.591, 7.761, 8.163], [11.524, 14.128, 2.128], [11.494, 0.789, 7.813], [8.99, 10.627, 7.892], [1.915, 2.096, 0.449], [10.878, 12.878, 10.694], [3.711, 10.327, 9.791], [11.304, 6.186, 13.636], [5.368, 6.654, 11.229], [11.112, 9.347, 11.288], [3.964, 14.624, 8.334], [8.667, 4.212, 6.328], [2.309, 12.954, 14.435], [14.051, 11.39, 12.819], [14.111, 3.853, 12.492], [8.49, 1.916, 3.055], [1.808, 9.65, 1.204], [2.953, 8.833, 8.138], [8.937, 6.194, 10.69], [9.923, 13.135, 5.091], [12.94, 9.036, 1.801], [5.463, 11.216, 6.558], [5.058, 7.357, 0.308], [8.165, 12.77, 2.25], [6.02, 1.535, 5.606], [5.867, 4.739, 3.547], [4.658, 4.872, 7.014], [12.726, 11.626, 7.385], [2.538, 5.466, 13.266], [4.478, 8.202, 4.669], [11.706, 2.392, 4.654], [14.489, 9.236, 9.333], [10.498, 7.273, 7.071], [8.436, 9.225, 0.706]], "Te": [[4.795, 1.152, 12.416], [1.839, 5.103, 4.118], [2.582, 1.926, 10.925], [0.641, 2.521, 7.875], [6.51, 3.682, 13.936], [0.28, 5.697, 1.288], [12.005, 3.13, 0.811], [6.546, 2.915, 9.769], [8.832, 1.345, 10.321], [10.907, 2.831, 11.257]]}}, "run_times": ["melt and quench on a learned NEP in LAMMPS, and an anneal on PET-MAD-S 1.6, 6 runs (100 atoms): 1,202 to 1,268 s each on 4 vCPUs (AMD EPYC).", "r²SCAN+rVV10 relaxation in VASP, 6 runs (100 atoms): 616 to 1,146 s each on 16 vCPUs (AMD EPYC, Intel Xeon).", "r²SCAN response to a field in VASP, 4 runs (100 atoms): 1,023 to 2,143 s each on 16 vCPUs (AMD EPYC, Intel Xeon).", "r²SCAN+rVV10 force constants in VASP, 4 runs (100 atoms): 356 to 589 s each on 16 vCPUs (AMD EPYC, Intel Xeon).", "r²SCAN+rVV10 elastic constants in VASP, 6 runs (100 atoms): 783 to 1,542 s each on 16 vCPUs (AMD EPYC).", "HSE06 levels in VASP, 4 runs (100 atoms): 169 to 218 s each on 16 vCPUs (AMD EPYC, Intel Xeon).", "r²SCAN optical spectrum in VASP, 4 runs (100 atoms): 468 to 1,032 s each on 16 vCPUs (AMD EPYC, Intel Xeon)."]}